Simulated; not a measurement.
{"formula": "AgBiMo2O8", "space_group": "I-4m2", "property": "band gap under pressure", "method": {"name": "r²SCAN, from cells of slightly less and more volume with the shape and atoms relaxed, at 0 K", "program": "dft", "known_error": "In our tests of r²SCAN on nine mostly stiff crystals without moments, the gap's dE/d ln V was on average 1.0 eV from the measured one and its dE/dP 7 meV per GPa, though a soft crystal's error per GPa can be many times that."}, "notes": ["The slopes leave out spin–orbit coupling, which can change them.", "The remaining notes are on the crystal's structure and ground state.", "r²SCAN puts Cu's and Ag's filled d levels too high, so such a compound's gap is typically 0.8 to 1.5 eV too narrow, and can close.", "With spin–orbit coupling a gap in r²SCAN is usually too narrow, so it needn't be nearer the real one than the gap without."], "caution": "Some of these results are doubtful; see the notes after them.", "structure": {"cell": {"a": 7.449, "c": 6.644}, "sites": [["Ag", "2a", 0, 0, 0], ["Bi", "2c", 0, 0.5, 0.25], ["Mo", "2b", 0, 0, 0.5], ["Mo", "2d", 0, 0.5, 0.75], ["O", "8i", 0.1946, 0, 0.6519], ["O", "8i", 0.3165, 0, 0.0795]], "relaxed_in": "r²SCAN", "starting_structure": "a calculated one from the Alexandria database"}, "values": {"gap_slope_with_pressure_meV_per_GPa": -42.9, "gap_slope_with_log_volume_eV": 3.74, "least_direct_gap_slope_with_log_volume_eV": 3.57, "hydrostatic_bulk_modulus_GPa": 87.2}, "ground_state": {"method": "r²SCAN", "program": "dft", "energy_above_hull_meV_per_atom": 61, "band_gap_eV": 2.25, "band_gap_with_spin_orbit_eV": 1.87, "magnetic_order": "none"}, "notes_on_the_results": {"notes": ["With 2% less and more volume (steps of 0.02 in ln V), and the shape and atoms relaxed, the pressure changes by +1.85 and −1.64 GPa, which is a bulk modulus of 87.2 GPa. Each 1% of volume changes a by 0.40% and c by 0.21%.", "The r²SCAN gap changes by −75 meV when squeezed and by +74 meV when stretched, so dE/d ln V is 3.74 eV and dE/dP is −42.9 meV per GPa.", "The least direct gap changes by −72 meV when squeezed and by +71 meV when stretched, so its dE/d ln V is 3.57 eV and its dE/dP is −41.0 meV per GPa.", "Its elastic constants didn't settle whether the structure is mechanically stable, and these results are for it with its symmetry kept.", "The remaining notes are on the crystal's structure and ground state.", "The crystal lies 61 meV per atom above another structure of this formula, one from OQMD in space group I-4."]}, "run_times": {"this_property": ["r²SCAN relaxation in a fixed cell, 5 runs (12 atoms, 6×6×6 k-mesh): from 9 s (1 step) to 12 s (4 steps) on 16 vCPUs, summing to 54 s.", "r²SCAN single point with band energies, 3 runs (12 atoms, 45 k-points, bands at 43 k-points): 19 s each on 4 vCPUs (Intel Xeon), summing to 57 s.", "Together these used 18 vCPU-minutes."]}}